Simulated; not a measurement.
{"material": "amorphous Ta₀.₇In₀.₃O₂.₂ on GaN", "family": "amorphous insulators on GaN and silicon carbide", "design": {"channel": "GaN", "host": "Ta", "guest": "In", "share": 0.3, "nitrogen": 0}, "what": "one periodic stack of amorphous Ta₀.₇In₀.₃O₂.₂ and GaN(0001), with two interfaces", "formula": "Ga120In10Ta24H18N120O84", "method": "Quenched from the melt with the learned potential PET-MAD, and partly relaxed in r²SCAN with the channel's inner planes held. The barriers use this stack's line-up, HSE06 edges for the channel, and dielectric-dependent PBE0 edges for the vibrating glass. The channel is two mirrored halves, whose backs are capped with hydrogen and face each other across a gap.", "check_against_measurements": {"summary": "Barriers for holes were compared with 18 photoemission values from three groups, mostly of simple oxides on GaN. A change of insulator within one group's values was 0.63 eV off, against 1.03 eV for predicting no change, but among the metal oxides alone it was hardly better than predicting no change. Barriers for electrons failed the same check (1.6 eV off, no better than no change), and oxynitrides, the interface's own dipole and the other properties are unchecked.", "properties": {"barrier for holes": {"bar": "missed, with an error in a change of 0.63 eV, where 0.5 was allowed and predicting no change gives 1.03", "least_change_taken_as_resolved": "0.65 eV"}}, "failed": {"barrier for electrons": "an error in a change of 1.63 eV, against a bar of 0.50 and 1.60 for predicting no change"}}, "known_limit": "Against 12 measured cases on GaN and SiC, ten of this method's conduction edges were within about 0.8 eV, as often high as low. MgO's was about 3 eV too low, and that of an oxide of Al and Ti 1.5 eV too high. So a change in the barrier for electrons between insulators was no better than predicting none.", "caveats": ["By our own rule, a cell is partly crystallised if its cations' strongest Bragg peak is over half a perfect crystal's. Glassy ones have 0.15 to 0.4 of it, and some lie between.", "The hybrid's gaps of these glasses can miss those of real films by about 2 eV either way. Silica's is 9.9 eV against a measured 8.9 (Afanas'ev and Stesmans, 2000), and MgO's barriers on GaN are 2.3 eV for holes and 0.1 for electrons, against a measured 1.2 and 2.8 (Supardan and colleagues, 2019)."], "against_photoemission": "This very pair wasn't compared. In the check's Ta₂O₅ on GaN, the insulator's conduction edge over the channel's valence edge is 0.78 eV above one group's measured value, and the barrier for holes is 0.44 eV above one group's measured value. This design may miss by another amount.", "quench_ps": 13.8, "partly_crystallised": false, "strongest_bragg_peak_of_the_cations": 0.322, "barriers_ev": {"electrons": 0.848, "holes": 1.41}, "r2scan_gap_at_one_k_point_ev": 2.405, "largest_force_left_ev_angstrom": 0.099, "structure_from_learned_potential": {"lattice_angstrom": [[9.567, 5.524, 0.0], [-9.567, 5.524, 0.0], [0.0, 0.0, 47.506]], "sites_fractional": [["Ga", 0.0013, 0.5037, 0.5915], ["Ga", 0.168, 0.8358, 0.5897], ["Ga", 0.005, 0.0055, 0.5902], ["Ga", 0.1651, 0.3304, 0.5928], ["Ga", 0.3365, 0.6666, 0.5904], ["Ga", 0.3343, 0.1702, 0.5888], ["Ga", 0.5004, 0.501, 0.5911], ["Ga", 0.6655, 0.8376, 0.5904], ["Ga", 0.4971, 0.0004, 0.5889], ["Ga", 0.6674, 0.3369, 0.5896], ["Ga", 0.8372, 0.6703, 0.5894], ["Ga", 0.828, 0.1678, 0.5928], ["N", 0.1704, 0.6677, 0.5773], ["N", 0.3322, 0.002, 0.5764], ["N", 0.1667, 0.1691, 0.5759], ["N", 0.3318, 0.4963, 0.5777], ["N", 0.5, 0.8341, 0.5762], ["N", 0.5019, 0.3378, 0.5765], ["N", 0.6676, 0.6701, 0.5776], ["N", 0.8343, 0.0037, 0.5782], ["N", 0.6647, 0.1694, 0.5769], ["N", 0.836, 0.5031, 0.5766], ["N", 0.0012, 0.8369, 0.5765], ["N", 0.998, 0.3335, 0.5793], ["Ga", 0.1673, 0.6664, 0.5363], ["Ga", 0.333, 0.0002, 0.5356], ["Ga", 0.1664, 0.1673, 0.5357], ["Ga", 0.3327, 0.4985, 0.5365], ["Ga", 0.4999, 0.8329, 0.5356], ["Ga", 0.5005, 0.3343, 0.5358], ["Ga", 0.6666, 0.667, 0.5363], ["Ga", 0.8336, 0.0008, 0.5366], ["Ga", 0.667, 0.1673, 0.536], ["Ga", 0.8341, 0.5004, 0.5359], ["Ga", 0.0002, 0.8341, 0.5358], ["Ga", 0.9998, 0.3331, 0.5373], ["N", 0.0, 0.5, 0.5225], ["N", 0.1667, 0.8333, 0.5225], ["N", 0.0, 0.0, 0.5225], ["N", 0.1667, 0.3333, 0.5225], ["N", 0.3333, 0.6667, 0.5225], ["N", 0.3333, 0.1667, 0.5225], ["N", 0.5, 0.5, 0.5225], ["N", 0.6667, 0.8333, 0.5225], ["N", 0.5, 0.0, 0.5225], ["N", 0.6667, 0.3333, 0.5225], ["N", 0.8333, 0.6667, 0.5225], ["N", 0.8333, 0.1667, 0.5225], ["Ga", 0.0, 0.5, 0.4813], ["Ga", 0.1667, 0.8333, 0.4813], ["Ga", 0.0, 0.0, 0.4813], ["Ga", 0.1667, 0.3333, 0.4813], ["Ga", 0.3333, 0.6667, 0.4813], ["Ga", 0.3333, 0.1667, 0.4813], ["Ga", 0.5, 0.5, 0.4813], ["Ga", 0.6667, 0.8333, 0.4813], ["Ga", 0.5, 0.0, 0.4813], ["Ga", 0.6667, 0.3333, 0.4813], ["Ga", 0.8333, 0.6667, 0.4813], ["Ga", 0.8333, 0.1667, 0.4813], ["N", 0.1667, 0.6667, 0.4678], ["N", 0.3333, 1.0, 0.4678], ["N", 0.1667, 0.1667, 0.4678], ["N", 0.3333, 0.5, 0.4678], ["N", 0.5, 0.8333, 0.4678], ["N", 0.5, 0.3333, 0.4678], ["N", 0.6667, 0.6667, 0.4678], ["N", 0.8333, 1.0, 0.4678], ["N", 0.6667, 0.1667, 0.4678], ["N", 0.8333, 0.5, 0.4678], ["N", 0.0, 0.8333, 0.4678], ["N", 1.0, 0.3333, 0.4678], ["Ga", 0.1667, 0.6667, 0.4266], ["Ga", 0.3333, 1.0, 0.4266], ["Ga", 0.1667, 0.1667, 0.4266], ["Ga", 0.3333, 0.5, 0.4266], ["Ga", 0.5, 0.8333, 0.4266], ["Ga", 0.5, 0.3333, 0.4266], ["Ga", 0.6667, 0.6667, 0.4266], ["Ga", 0.8333, 1.0, 0.4266], ["Ga", 0.6667, 0.1667, 0.4266], ["Ga", 0.8333, 0.5, 0.4266], ["Ga", 0.0, 0.8333, 0.4266], ["Ga", 1.0, 0.3333, 0.4266], ["N", 0.0, 0.5, 0.4131], ["N", 0.1667, 0.8333, 0.4131], ["N", 0.0, 0.0, 0.4131], ["N", 0.1667, 0.3333, 0.4131], ["N", 0.3333, 0.6667, 0.4131], ["N", 0.3333, 0.1667, 0.4131], ["N", 0.5, 0.5, 0.4131], ["N", 0.6667, 0.8333, 0.4131], ["N", 0.5, 0.0, 0.4131], ["N", 0.6667, 0.3333, 0.4131], ["N", 0.8333, 0.6667, 0.4131], ["N", 0.8333, 0.1667, 0.4131], ["Ga", 0.0, 0.5, 0.3719], ["Ga", 0.1667, 0.8333, 0.3719], ["Ga", 0.0, 0.0, 0.3719], ["Ga", 0.1667, 0.3333, 0.3719], ["Ga", 0.3333, 0.6667, 0.3719], ["Ga", 0.3333, 0.1667, 0.3719], ["Ga", 0.5, 0.5, 0.3719], ["Ga", 0.6667, 0.8333, 0.3719], ["Ga", 0.5, 0.0, 0.3719], ["Ga", 0.6667, 0.3333, 0.3719], ["Ga", 0.8333, 0.6667, 0.3719], ["Ga", 0.8333, 0.1667, 0.3719], ["N", 0.1667, 0.6667, 0.3585], ["N", 0.3333, 1.0, 0.3585], ["N", 0.1667, 0.1667, 0.3585], ["N", 0.3333, 0.5, 0.3585], ["N", 0.5, 0.8333, 0.3585], ["N", 0.5, 0.3333, 0.3585], ["N", 0.6667, 0.6667, 0.3585], ["N", 0.8333, 1.0, 0.3585], ["N", 0.6667, 0.1667, 0.3585], ["N", 0.8333, 0.5, 0.3585], ["N", 0.0, 0.8333, 0.3585], ["N", 1.0, 0.3333, 0.3585], ["H", 0.3333, 1.0, 0.337], ["H", 0.1667, 0.1667, 0.337], ["H", 0.3333, 0.5, 0.337], ["H", 0.5, 0.8333, 0.337], ["H", 0.6667, 0.6667, 0.337], ["H", 0.6667, 0.1667, 0.337], ["H", 0.8333, 0.5, 0.337], ["H", 0.0, 0.8333, 0.337], ["H", 1.0, 0.3333, 0.337], ["Ga", 0.9994, 0.4985, 0.0007], ["Ga", 0.1659, 0.8302, 0.0017], ["Ga", 0.0002, 0.9992, 0.9992], ["Ga", 0.1684, 0.3365, 0.0012], ["Ga", 0.3305, 0.6658, 0.0034], ["Ga", 0.3317, 0.1658, 0.9994], ["Ga", 0.4959, 0.4992, 0.9994], ["Ga", 0.6591, 0.8279, 0.9991], ["Ga", 0.4984, 0.0001, 0.0017], ["Ga", 0.66, 0.3314, 0.9992], ["Ga", 0.8302, 0.6694, 0.9963], ["Ga", 0.8324, 0.1674, 0.0005], ["N", 0.1615, 0.6642, 0.0153], ["N", 0.3319, 0.9998, 0.014], ["N", 0.1655, 0.1665, 0.013], ["N", 0.3322, 0.5004, 0.0149], ["N", 0.4996, 0.8355, 0.015], ["N", 0.4953, 0.3316, 0.0137], ["N", 0.6659, 0.6658, 0.0127], ["N", 0.8307, 0.9969, 0.0117], ["N", 0.6657, 0.1678, 0.0133], ["N", 0.8292, 0.5007, 0.0111], ["N", 0.9961, 0.8304, 0.0128], ["N", 0.9985, 0.332, 0.0146], ["Ga", 0.1658, 0.6662, 0.0555], ["Ga", 0.3333, 0.0003, 0.0549], ["Ga", 0.1668, 0.1665, 0.0543], ["Ga", 0.3336, 0.4997, 0.0552], ["Ga", 0.5007, 0.834, 0.0553], ["Ga", 0.4992, 0.3331, 0.0544], ["Ga", 0.667, 0.6664, 0.0538], ["Ga", 0.833, 0.9992, 0.0538], ["Ga", 0.6669, 0.1674, 0.0546], ["Ga", 0.8326, 0.5008, 0.0534], ["Ga", 0.9985, 0.8322, 0.0541], ["Ga", 0.0001, 0.3334, 0.055], ["N", 0.0, 0.5, 0.0681], ["N", 0.1667, 0.8333, 0.0681], ["N", 0.0, 0.0, 0.0681], ["N", 0.1667, 0.3333, 0.0681], ["N", 0.3333, 0.6667, 0.0681], ["N", 0.3333, 0.1667, 0.0681], ["N", 0.5, 0.5, 0.0681], ["N", 0.6667, 0.8333, 0.0681], ["N", 0.5, 0.0, 0.0681], ["N", 0.6667, 0.3333, 0.0681], ["N", 0.8333, 0.6667, 0.0681], ["N", 0.8333, 0.1667, 0.0681], ["Ga", 0.0, 0.5, 0.1093], ["Ga", 0.1667, 0.8333, 0.1093], ["Ga", 0.0, 0.0, 0.1093], ["Ga", 0.1667, 0.3333, 0.1093], ["Ga", 0.3333, 0.6667, 0.1093], ["Ga", 0.3333, 0.1667, 0.1093], ["Ga", 0.5, 0.5, 0.1093], ["Ga", 0.6667, 0.8333, 0.1093], ["Ga", 0.5, 0.0, 0.1093], ["Ga", 0.6667, 0.3333, 0.1093], ["Ga", 0.8333, 0.6667, 0.1093], ["Ga", 0.8333, 0.1667, 0.1093], ["N", 0.1667, 0.6667, 0.1228], ["N", 0.3333, 1.0, 0.1228], ["N", 0.1667, 0.1667, 0.1228], ["N", 0.3333, 0.5, 0.1228], ["N", 0.5, 0.8333, 0.1228], ["N", 0.5, 0.3333, 0.1228], ["N", 0.6667, 0.6667, 0.1228], ["N", 0.8333, 1.0, 0.1228], ["N", 0.6667, 0.1667, 0.1228], ["N", 0.8333, 0.5, 0.1228], ["N", 0.0, 0.8333, 0.1228], ["N", 1.0, 0.3333, 0.1228], ["Ga", 0.1667, 0.6667, 0.164], ["Ga", 0.3333, 1.0, 0.164], ["Ga", 0.1667, 0.1667, 0.164], ["Ga", 0.3333, 0.5, 0.164], ["Ga", 0.5, 0.8333, 0.164], ["Ga", 0.5, 0.3333, 0.164], ["Ga", 0.6667, 0.6667, 0.164], ["Ga", 0.8333, 1.0, 0.164], ["Ga", 0.6667, 0.1667, 0.164], ["Ga", 0.8333, 0.5, 0.164], ["Ga", 0.0, 0.8333, 0.164], ["Ga", 1.0, 0.3333, 0.164], ["N", 0.0, 0.5, 0.1775], ["N", 0.1667, 0.8333, 0.1775], ["N", 0.0, 0.0, 0.1775], ["N", 0.1667, 0.3333, 0.1775], ["N", 0.3333, 0.6667, 0.1775], ["N", 0.3333, 0.1667, 0.1775], ["N", 0.5, 0.5, 0.1775], ["N", 0.6667, 0.8333, 0.1775], ["N", 0.5, 0.0, 0.1775], ["N", 0.6667, 0.3333, 0.1775], ["N", 0.8333, 0.6667, 0.1775], ["N", 0.8333, 0.1667, 0.1775], ["Ga", 0.0, 0.5, 0.2187], ["Ga", 0.1667, 0.8333, 0.2187], ["Ga", 0.0, 0.0, 0.2187], ["Ga", 0.1667, 0.3333, 0.2187], ["Ga", 0.3333, 0.6667, 0.2187], ["Ga", 0.3333, 0.1667, 0.2187], ["Ga", 0.5, 0.5, 0.2187], ["Ga", 0.6667, 0.8333, 0.2187], ["Ga", 0.5, 0.0, 0.2187], ["Ga", 0.6667, 0.3333, 0.2187], ["Ga", 0.8333, 0.6667, 0.2187], ["Ga", 0.8333, 0.1667, 0.2187], ["N", 0.1667, 0.6667, 0.2322], ["N", 0.3333, 1.0, 0.2322], ["N", 0.1667, 0.1667, 0.2322], ["N", 0.3333, 0.5, 0.2322], ["N", 0.5, 0.8333, 0.2322], ["N", 0.5, 0.3333, 0.2322], ["N", 0.6667, 0.6667, 0.2322], ["N", 0.8333, 1.0, 0.2322], ["N", 0.6667, 0.1667, 0.2322], ["N", 0.8333, 0.5, 0.2322], ["N", 0.0, 0.8333, 0.2322], ["N", 1.0, 0.3333, 0.2322], ["H", 0.3333, 1.0, 0.2536], ["H", 0.1667, 0.1667, 0.2536], ["H", 0.3333, 0.5, 0.2536], ["H", 0.5, 0.8333, 0.2536], ["H", 0.6667, 0.6667, 0.2536], ["H", 0.6667, 0.1667, 0.2536], ["H", 0.8333, 0.5, 0.2536], ["H", 0.0, 0.8333, 0.2536], ["H", 1.0, 0.3333, 0.2536], ["O", 0.8473, 0.677, 0.629], ["Ta", 0.7959, 0.5783, 0.8395], ["O", 0.0065, 0.8215, 0.6744], ["O", 0.1946, 0.6932, 0.6761], ["O", 0.4907, 0.747, 0.8613], ["O", 0.0116, 0.4414, 0.9114], ["O", 0.9247, 0.7171, 0.726], ["Ta", 0.849, 0.7057, 0.9173], ["O", 0.5683, 0.1105, 0.6802], ["Ta", 0.3959, 0.0683, 0.7008], ["O", 0.9204, 0.9685, 0.7301], ["O", 0.1686, 0.8296, 0.9627], ["Ta", 0.4117, 0.8351, 0.8355], ["O", 0.6234, 0.5517, 0.7319], ["O", 0.323, 0.694, 0.9661], ["O", 0.8609, 0.6693, 0.8724], ["O", 0.5088, 0.2965, 0.7904], ["Ta", 0.4726, 0.83, 0.9428], ["O", 0.1317, 0.5132, 0.7767], ["Ta", 0.5109, 0.1607, 0.9335], ["O", 0.0491, 0.0653, 0.6848], ["O", 0.434, 0.7379, 0.7406], ["O", 0.0463, 0.2937, 0.7106], ["In", 0.8151, 0.367, 0.8944], ["O", 0.0345, 0.9934, 0.9609], ["Ta", 0.8002, 0.1191, 0.771], ["O", 0.8503, 0.8809, 0.9065], ["O", 0.6081, 0.8057, 0.9617], ["O", 0.0056, 0.5318, 0.6297], ["O", 0.765, 0.5044, 0.9158], ["O", 0.1816, 0.566, 0.7226], ["In", 0.0718, 0.2115, 0.8183], ["O", 0.4043, 0.5851, 0.6881], ["O", 0.3054, 0.3068, 0.68], ["O", 0.1335, 0.0379, 0.9032], ["O", 0.0052, 0.2375, 0.7678], ["O", 0.159, 0.3433, 0.9625], ["O", 0.8593, 0.5554, 0.6761], ["O", 0.5149, 0.7565, 0.8054], ["O", 0.343, 0.9962, 0.9176], ["O", 0.5381, 0.53, 0.6308], ["Ta", 0.4943, 0.8508, 0.7724], ["In", 0.2891, 0.0444, 0.8777], ["O", 0.5001, 0.0001, 0.961], ["O", 0.6079, 0.4269, 0.6858], ["O", 0.2972, 0.3985, 0.7443], ["Ta", 0.7677, 0.5398, 0.7155], ["O", 0.239, 0.6375, 0.8337], ["In", 0.5618, 0.4572, 0.9321], ["O", 0.6056, 0.9052, 0.9105], ["O", 0.3548, 0.848, 0.7958], ["O", 0.0731, 0.1065, 0.8544], ["O", 0.7713, 0.3789, 0.8525], ["O", 0.9502, 0.5868, 0.8173], ["Ta", 0.9129, 0.1024, 0.7062], ["Ta", 0.0332, 0.9034, 0.7109], ["O", 0.0233, 0.0163, 0.6291], ["O", 0.6598, 0.1859, 0.912], ["Ta", 0.337, 0.7116, 0.7033], ["Ta", 0.2045, 0.1807, 0.6524], ["O", 0.819, 0.6895, 0.9566], ["Ta", 0.9485, 0.0633, 0.8842], ["O", 0.8625, 0.0761, 0.8096], ["O", 0.0041, 0.353, 0.8284], ["O", 0.6893, 0.6919, 0.6698], ["O", 0.3215, 0.1272, 0.9605], ["O", 0.0134, 0.1905, 0.9148], ["O", 0.3765, 0.6524, 0.6277], ["In", 0.7684, 0.1966, 0.8359], ["O", 0.7022, 0.9165, 0.7725], ["Ta", 0.6359, 0.7943, 0.8863], ["O", 0.3835, 0.1817, 0.8458], ["O", 0.0424, 0.7718, 0.9181], ["O", 0.0144, 0.4898, 0.9623], ["O", 0.6734, 0.3742, 0.6277], ["O", 0.5859, 0.0041, 0.8325], ["O", 0.3698, 0.8933, 0.7122], ["O", 0.7745, 0.1453, 0.6302], ["O", 0.5903, 0.4825, 0.8399], ["In", 0.4349, 0.4119, 0.7125], ["O", 0.7781, 0.8998, 0.8591], ["O", 0.6115, 0.3045, 0.9613], ["O", 0.284, 0.0565, 0.6723], ["O", 0.7889, 0.0144, 0.6762], ["O", 0.8581, 0.1613, 0.8721], ["Ta", 0.6932, 0.5145, 0.6512], ["O", 0.2065, 0.9848, 0.7253], ["Ta", 0.0833, 0.5312, 0.8133], ["Ta", 0.6266, 0.0218, 0.6537], ["O", 0.1525, 0.819, 0.6277], ["O", 0.4629, 0.2697, 0.9105], ["O", 0.279, 0.3367, 0.8128], ["O", 0.5746, 0.0446, 0.7618], ["O", 0.3138, 0.8963, 0.8565], ["Ta", 0.0069, 0.3149, 0.9418], ["O", 0.4641, 0.4914, 0.9624], ["O", 0.3349, 0.1904, 0.6265], ["O", 0.6628, 0.8462, 0.6305], ["O", 0.7934, 0.1309, 0.731], ["O", 0.8488, 0.1945, 0.9619], ["Ta", 0.509, 0.6738, 0.654], ["O", 0.4647, 0.2244, 0.7259], ["O", 0.3323, 0.7318, 0.9151], ["O", 0.7729, 0.405, 0.737], ["O", 0.7628, 0.2464, 0.7903], ["O", 0.1629, 0.3001, 0.6308], ["O", 0.5065, 0.831, 0.6737], ["In", 0.6046, 0.2495, 0.7596], ["Ta", 0.4387, 0.3287, 0.8224], ["Ta", 0.1373, 0.403, 0.744], ["O", 0.6277, 0.6378, 0.9046], ["In", 0.1428, 0.6541, 0.9352], ["O", 0.4902, 0.9791, 0.627], ["Ta", 0.0496, 0.682, 0.6537], ["In", 0.8577, 0.8715, 0.6516], ["O", 0.7969, 0.7147, 0.8166], ["Ta", 0.1663, 0.9772, 0.9399], ["In", 0.7275, 0.8539, 0.8157]]}, "structure_after_r2scan": {"lattice_angstrom": [[9.567, 5.524, 0.0], [-9.567, 5.524, 0.0], [0.0, 0.0, 47.506]], "sites_fractional": [["Ga", 0.0036, 0.5026, 0.5915], ["Ga", 0.1697, 0.8343, 0.5895], ["Ga", 0.0072, 0.0045, 0.5901], ["Ga", 0.1676, 0.3296, 0.5926], ["Ga", 0.3386, 0.6655, 0.5904], ["Ga", 0.3364, 0.169, 0.5887], ["Ga", 0.5026, 0.5, 0.5909], ["Ga", 0.6678, 0.8366, 0.5904], ["Ga", 0.4991, 0.9989, 0.5892], ["Ga", 0.6694, 0.3356, 0.5894], ["Ga", 0.8391, 0.6689, 0.5893], ["Ga", 0.8301, 0.1666, 0.5926], ["N", 0.1724, 0.6666, 0.5773], ["N", 0.3345, 0.0007, 0.5765], ["N", 0.1691, 0.1684, 0.5759], ["N", 0.334, 0.4956, 0.5777], ["N", 0.502, 0.8331, 0.5763], ["N", 0.504, 0.337, 0.5765], ["N", 0.6695, 0.6692, 0.5776], ["N", 0.8364, 0.0029, 0.5781], ["N", 0.6664, 0.1679, 0.5769], ["N", 0.8381, 0.502, 0.5766], ["N", 0.0031, 0.8358, 0.5765], ["N", 0.0003, 0.3325, 0.5793], ["Ga", 0.1675, 0.6663, 0.5362], ["Ga", 0.3334, 0.0001, 0.5356], ["Ga", 0.1667, 0.1673, 0.5357], ["Ga", 0.333, 0.4986, 0.5365], ["Ga", 0.5001, 0.833, 0.5357], ["Ga", 0.5007, 0.3343, 0.5357], ["Ga", 0.6668, 0.667, 0.5362], ["Ga", 0.8339, 0.0008, 0.5366], ["Ga", 0.667, 0.167, 0.536], ["Ga", 0.8344, 0.5003, 0.5358], ["Ga", 0.0004, 0.834, 0.5357], ["Ga", 0.0001, 0.333, 0.5372], ["N", 0.0, 0.5, 0.5225], ["N", 0.1667, 0.8333, 0.5225], ["N", 0.0, 0.0, 0.5225], ["N", 0.1667, 0.3333, 0.5225], ["N", 0.3333, 0.6667, 0.5225], ["N", 0.3333, 0.1667, 0.5225], ["N", 0.5, 0.5, 0.5225], ["N", 0.6667, 0.8333, 0.5225], ["N", 0.5, 0.0, 0.5225], ["N", 0.6667, 0.3333, 0.5225], ["N", 0.8333, 0.6667, 0.5225], ["N", 0.8333, 0.1667, 0.5225], ["Ga", 0.0, 0.5, 0.4813], ["Ga", 0.1667, 0.8333, 0.4813], ["Ga", 0.0, 0.0, 0.4813], ["Ga", 0.1667, 0.3333, 0.4813], ["Ga", 0.3333, 0.6667, 0.4813], ["Ga", 0.3333, 0.1667, 0.4813], ["Ga", 0.5, 0.5, 0.4813], ["Ga", 0.6667, 0.8333, 0.4813], ["Ga", 0.5, 0.0, 0.4813], ["Ga", 0.6667, 0.3333, 0.4813], ["Ga", 0.8333, 0.6667, 0.4813], ["Ga", 0.8333, 0.1667, 0.4813], ["N", 0.1667, 0.6667, 0.4678], ["N", 0.3333, 1.0, 0.4678], ["N", 0.1667, 0.1667, 0.4678], ["N", 0.3333, 0.5, 0.4678], ["N", 0.5, 0.8333, 0.4678], ["N", 0.5, 0.3333, 0.4678], ["N", 0.6667, 0.6667, 0.4678], ["N", 0.8333, 1.0, 0.4678], ["N", 0.6667, 0.1667, 0.4678], ["N", 0.8333, 0.5, 0.4678], ["N", 0.0, 0.8333, 0.4678], ["N", 1.0, 0.3333, 0.4678], ["Ga", 0.1667, 0.6667, 0.4266], ["Ga", 0.3333, 1.0, 0.4266], ["Ga", 0.1667, 0.1667, 0.4266], ["Ga", 0.3333, 0.5, 0.4266], ["Ga", 0.5, 0.8333, 0.4266], ["Ga", 0.5, 0.3333, 0.4266], ["Ga", 0.6667, 0.6667, 0.4266], ["Ga", 0.8333, 1.0, 0.4266], ["Ga", 0.6667, 0.1667, 0.4266], ["Ga", 0.8333, 0.5, 0.4266], ["Ga", 0.0, 0.8333, 0.4266], ["Ga", 1.0, 0.3333, 0.4266], ["N", 0.0, 0.5, 0.4131], ["N", 0.1667, 0.8333, 0.4131], ["N", 0.0, 0.0, 0.4131], ["N", 0.1667, 0.3333, 0.4131], ["N", 0.3333, 0.6667, 0.4131], ["N", 0.3333, 0.1667, 0.4131], ["N", 0.5, 0.5, 0.4131], ["N", 0.6667, 0.8333, 0.4131], ["N", 0.5, 0.0, 0.4131], ["N", 0.6667, 0.3333, 0.4131], ["N", 0.8333, 0.6667, 0.4131], ["N", 0.8333, 0.1667, 0.4131], ["Ga", 0.0, 0.5, 0.3719], ["Ga", 0.1667, 0.8333, 0.3719], ["Ga", 0.0, 0.0, 0.3719], ["Ga", 0.1667, 0.3333, 0.3719], ["Ga", 0.3333, 0.6667, 0.3719], ["Ga", 0.3333, 0.1667, 0.3719], ["Ga", 0.5, 0.5, 0.3719], ["Ga", 0.6667, 0.8333, 0.3719], ["Ga", 0.5, 0.0, 0.3719], ["Ga", 0.6667, 0.3333, 0.3719], ["Ga", 0.8333, 0.6667, 0.3719], ["Ga", 0.8333, 0.1667, 0.3719], ["N", 0.1667, 0.6667, 0.3585], ["N", 0.3333, 1.0, 0.3585], ["N", 0.1667, 0.1667, 0.3585], ["N", 0.3333, 0.5, 0.3585], ["N", 0.5, 0.8333, 0.3585], ["N", 0.5, 0.3333, 0.3585], ["N", 0.6667, 0.6667, 0.3585], ["N", 0.8333, 1.0, 0.3585], ["N", 0.6667, 0.1667, 0.3585], ["N", 0.8333, 0.5, 0.3585], ["N", 0.0, 0.8333, 0.3585], ["N", 1.0, 0.3333, 0.3585], ["H", 0.3333, 1.0, 0.337], ["H", 0.1667, 0.1667, 0.337], ["H", 0.3333, 0.5, 0.337], ["H", 0.5, 0.8333, 0.337], ["H", 0.6667, 0.6667, 0.337], ["H", 0.6667, 0.1667, 0.337], ["H", 0.8333, 0.5, 0.337], ["H", 0.0, 0.8333, 0.337], ["H", 1.0, 0.3333, 0.337], ["Ga", 0.9997, 0.4985, 0.0007], ["Ga", 0.166, 0.8306, 0.0015], ["Ga", 0.0006, 0.9989, 0.9993], ["Ga", 0.168, 0.3359, 0.0013], ["Ga", 0.3306, 0.6661, 0.0031], ["Ga", 0.3318, 0.1655, 0.9994], ["Ga", 0.4956, 0.4989, 0.9995], ["Ga", 0.6595, 0.8281, 0.9994], ["Ga", 0.4986, 0.0, 0.0015], ["Ga", 0.66, 0.3311, 0.9993], ["Ga", 0.8301, 0.6689, 0.9966], ["Ga", 0.8326, 0.1674, 0.0006], ["N", 0.162, 0.6648, 0.0151], ["N", 0.3323, 0.9997, 0.014], ["N", 0.1659, 0.1662, 0.013], ["N", 0.332, 0.5006, 0.0147], ["N", 0.4996, 0.8356, 0.0149], ["N", 0.4954, 0.3313, 0.0137], ["N", 0.6659, 0.6656, 0.0127], ["N", 0.8313, 0.9972, 0.0117], ["N", 0.6658, 0.1675, 0.0133], ["N", 0.8295, 0.5005, 0.0111], ["N", 0.9964, 0.8304, 0.0128], ["N", 0.9985, 0.332, 0.0147], ["Ga", 0.1658, 0.6664, 0.0554], ["Ga", 0.3334, 0.0003, 0.0548], ["Ga", 0.1669, 0.1665, 0.0543], ["Ga", 0.3335, 0.4998, 0.0552], ["Ga", 0.5005, 0.8341, 0.0553], ["Ga", 0.4991, 0.3331, 0.0544], ["Ga", 0.667, 0.6664, 0.0539], ["Ga", 0.8331, 0.9993, 0.0538], ["Ga", 0.6667, 0.1672, 0.0546], ["Ga", 0.8326, 0.5008, 0.0535], ["Ga", 0.9986, 0.8322, 0.0541], ["Ga", 0.0001, 0.3335, 0.0551], ["N", 0.0, 0.5, 0.0681], ["N", 0.1667, 0.8333, 0.0681], ["N", 0.0, 0.0, 0.0681], ["N", 0.1667, 0.3333, 0.0681], ["N", 0.3333, 0.6667, 0.0681], ["N", 0.3333, 0.1667, 0.0681], ["N", 0.5, 0.5, 0.0681], ["N", 0.6667, 0.8333, 0.0681], ["N", 0.5, 0.0, 0.0681], ["N", 0.6667, 0.3333, 0.0681], ["N", 0.8333, 0.6667, 0.0681], ["N", 0.8333, 0.1667, 0.0681], ["Ga", 0.0, 0.5, 0.1093], ["Ga", 0.1667, 0.8333, 0.1093], ["Ga", 0.0, 0.0, 0.1093], ["Ga", 0.1667, 0.3333, 0.1093], ["Ga", 0.3333, 0.6667, 0.1093], ["Ga", 0.3333, 0.1667, 0.1093], ["Ga", 0.5, 0.5, 0.1093], ["Ga", 0.6667, 0.8333, 0.1093], ["Ga", 0.5, 0.0, 0.1093], ["Ga", 0.6667, 0.3333, 0.1093], ["Ga", 0.8333, 0.6667, 0.1093], ["Ga", 0.8333, 0.1667, 0.1093], ["N", 0.1667, 0.6667, 0.1228], ["N", 0.3333, 1.0, 0.1228], ["N", 0.1667, 0.1667, 0.1228], ["N", 0.3333, 0.5, 0.1228], ["N", 0.5, 0.8333, 0.1228], ["N", 0.5, 0.3333, 0.1228], ["N", 0.6667, 0.6667, 0.1228], ["N", 0.8333, 1.0, 0.1228], ["N", 0.6667, 0.1667, 0.1228], ["N", 0.8333, 0.5, 0.1228], ["N", 0.0, 0.8333, 0.1228], ["N", 1.0, 0.3333, 0.1228], ["Ga", 0.1667, 0.6667, 0.164], ["Ga", 0.3333, 1.0, 0.164], ["Ga", 0.1667, 0.1667, 0.164], ["Ga", 0.3333, 0.5, 0.164], ["Ga", 0.5, 0.8333, 0.164], ["Ga", 0.5, 0.3333, 0.164], ["Ga", 0.6667, 0.6667, 0.164], ["Ga", 0.8333, 1.0, 0.164], ["Ga", 0.6667, 0.1667, 0.164], ["Ga", 0.8333, 0.5, 0.164], ["Ga", 0.0, 0.8333, 0.164], ["Ga", 1.0, 0.3333, 0.164], ["N", 0.0, 0.5, 0.1775], ["N", 0.1667, 0.8333, 0.1775], ["N", 0.0, 0.0, 0.1775], ["N", 0.1667, 0.3333, 0.1775], ["N", 0.3333, 0.6667, 0.1775], ["N", 0.3333, 0.1667, 0.1775], ["N", 0.5, 0.5, 0.1775], ["N", 0.6667, 0.8333, 0.1775], ["N", 0.5, 0.0, 0.1775], ["N", 0.6667, 0.3333, 0.1775], ["N", 0.8333, 0.6667, 0.1775], ["N", 0.8333, 0.1667, 0.1775], ["Ga", 0.0, 0.5, 0.2187], ["Ga", 0.1667, 0.8333, 0.2187], ["Ga", 0.0, 0.0, 0.2187], ["Ga", 0.1667, 0.3333, 0.2187], ["Ga", 0.3333, 0.6667, 0.2187], ["Ga", 0.3333, 0.1667, 0.2187], ["Ga", 0.5, 0.5, 0.2187], ["Ga", 0.6667, 0.8333, 0.2187], ["Ga", 0.5, 0.0, 0.2187], ["Ga", 0.6667, 0.3333, 0.2187], ["Ga", 0.8333, 0.6667, 0.2187], ["Ga", 0.8333, 0.1667, 0.2187], ["N", 0.1667, 0.6667, 0.2322], ["N", 0.3333, 1.0, 0.2322], ["N", 0.1667, 0.1667, 0.2322], ["N", 0.3333, 0.5, 0.2322], ["N", 0.5, 0.8333, 0.2322], ["N", 0.5, 0.3333, 0.2322], ["N", 0.6667, 0.6667, 0.2322], ["N", 0.8333, 1.0, 0.2322], ["N", 0.6667, 0.1667, 0.2322], ["N", 0.8333, 0.5, 0.2322], ["N", 0.0, 0.8333, 0.2322], ["N", 1.0, 0.3333, 0.2322], ["H", 0.3333, 1.0, 0.2536], ["H", 0.1667, 0.1667, 0.2536], ["H", 0.3333, 0.5, 0.2536], ["H", 0.5, 0.8333, 0.2536], ["H", 0.6667, 0.6667, 0.2536], ["H", 0.6667, 0.1667, 0.2536], ["H", 0.8333, 0.5, 0.2536], ["H", 0.0, 0.8333, 0.2536], ["H", 1.0, 0.3333, 0.2536], ["O", 0.8517, 0.6757, 0.6289], ["Ta", 0.808, 0.5847, 0.8387], ["O", 0.0136, 0.8209, 0.6741], ["O", 0.2024, 0.6935, 0.6761], ["O", 0.5012, 0.7522, 0.8608], ["O", 0.0139, 0.4413, 0.9113], ["O", 0.9343, 0.7192, 0.7257], ["Ta", 0.8508, 0.7038, 0.9172], ["O", 0.5757, 0.1087, 0.6804], ["Ta", 0.4032, 0.0671, 0.7009], ["O", 0.9332, 0.9722, 0.7296], ["O", 0.1693, 0.8293, 0.9625], ["Ta", 0.4249, 0.8415, 0.8347], ["O", 0.633, 0.5488, 0.7318], ["O", 0.3248, 0.6932, 0.9657], ["O", 0.8643, 0.6705, 0.8724], ["O", 0.5214, 0.2912, 0.7908], ["Ta", 0.4752, 0.8307, 0.9427], ["O", 0.1443, 0.5144, 0.7765], ["Ta", 0.5117, 0.1622, 0.9333], ["O", 0.0579, 0.0651, 0.6841], ["O", 0.4451, 0.7376, 0.7401], ["O", 0.0605, 0.2942, 0.7104], ["In", 0.8178, 0.3654, 0.8937], ["O", 0.0347, 0.9921, 0.9609], ["Ta", 0.8128, 0.1215, 0.7705], ["O", 0.8524, 0.8801, 0.9063], ["O", 0.6098, 0.8072, 0.962], ["O", 0.0115, 0.5303, 0.6298], ["O", 0.767, 0.5029, 0.9153], ["O", 0.1903, 0.5667, 0.7224], ["In", 0.0856, 0.2176, 0.8175], ["O", 0.4113, 0.5836, 0.6878], ["O", 0.3131, 0.3046, 0.6797], ["O", 0.1339, 0.0355, 0.9026], ["O", 0.019, 0.2389, 0.7676], ["O", 0.1567, 0.3392, 0.9627], ["O", 0.8663, 0.5553, 0.6758], ["O", 0.5261, 0.759, 0.805], ["O", 0.3446, 0.9973, 0.9173], ["O", 0.5423, 0.5276, 0.6307], ["Ta", 0.5059, 0.8525, 0.7718], ["In", 0.2932, 0.0476, 0.8774], ["O", 0.5003, 0.9998, 0.9608], ["O", 0.6165, 0.4263, 0.6856], ["O", 0.3099, 0.4009, 0.7442], ["Ta", 0.7787, 0.5408, 0.7152], ["O", 0.2522, 0.6451, 0.8333], ["In", 0.5658, 0.459, 0.9324], ["O", 0.6097, 0.9053, 0.9106], ["O", 0.367, 0.8527, 0.795], ["O", 0.082, 0.1138, 0.8544], ["O", 0.7781, 0.3827, 0.8517], ["O", 0.9631, 0.5912, 0.8172], ["Ta", 0.924, 0.1043, 0.7055], ["Ta", 0.0448, 0.9048, 0.7106], ["O", 0.0279, 0.0155, 0.629], ["O", 0.6596, 0.1867, 0.9114], ["Ta", 0.3463, 0.7117, 0.7032], ["Ta", 0.2104, 0.1802, 0.6519], ["O", 0.8188, 0.6856, 0.9567], ["Ta", 0.9542, 0.0657, 0.8837], ["O", 0.8767, 0.0805, 0.8091], ["O", 0.0184, 0.3592, 0.8285], ["O", 0.6944, 0.6896, 0.6699], ["O", 0.3213, 0.1257, 0.9606], ["O", 0.0113, 0.1869, 0.9153], ["O", 0.3823, 0.6532, 0.6276], ["In", 0.782, 0.2038, 0.8348], ["O", 0.7143, 0.9191, 0.7724], ["Ta", 0.6436, 0.7969, 0.8866], ["O", 0.3953, 0.1928, 0.8471], ["O", 0.0439, 0.7706, 0.9178], ["O", 0.0174, 0.4899, 0.9624], ["O", 0.6776, 0.3713, 0.6276], ["O", 0.6019, 0.0074, 0.8307], ["O", 0.3784, 0.8929, 0.7125], ["O", 0.7805, 0.1457, 0.6303], ["O", 0.6035, 0.491, 0.838], ["In", 0.4443, 0.4109, 0.7121], ["O", 0.7867, 0.9056, 0.8592], ["O", 0.6128, 0.3037, 0.9614], ["O", 0.2898, 0.053, 0.6727], ["O", 0.7963, 0.0134, 0.6761], ["O", 0.8654, 0.1672, 0.8718], ["Ta", 0.6984, 0.5123, 0.6508], ["O", 0.2162, 0.9849, 0.7261], ["Ta", 0.0967, 0.5364, 0.8129], ["Ta", 0.6329, 0.0206, 0.6535], ["O", 0.1574, 0.8184, 0.6276], ["O", 0.4619, 0.2714, 0.911], ["O", 0.2929, 0.3411, 0.8117], ["O", 0.5888, 0.0473, 0.7614], ["O", 0.3317, 0.9089, 0.8555], ["Ta", 0.0063, 0.3137, 0.942], ["O", 0.4639, 0.4886, 0.9626], ["O", 0.3398, 0.1849, 0.6265], ["O", 0.6689, 0.8455, 0.6305], ["O", 0.8075, 0.1355, 0.7307], ["O", 0.848, 0.1943, 0.962], ["Ta", 0.5151, 0.6728, 0.6537], ["O", 0.4737, 0.2242, 0.7258], ["O", 0.3357, 0.7323, 0.9147], ["O", 0.7857, 0.4062, 0.7364], ["O", 0.7785, 0.2519, 0.7895], ["O", 0.1699, 0.3006, 0.6307], ["O", 0.5134, 0.8297, 0.6738], ["In", 0.6168, 0.2511, 0.7589], ["Ta", 0.4513, 0.3324, 0.8217], ["Ta", 0.1497, 0.4047, 0.7437], ["O", 0.6301, 0.6386, 0.9051], ["In", 0.1453, 0.6529, 0.9347], ["O", 0.495, 0.9772, 0.6273], ["Ta", 0.0574, 0.6811, 0.6536], ["In", 0.8639, 0.8692, 0.6518], ["O", 0.8149, 0.7258, 0.8165], ["Ta", 0.1665, 0.9767, 0.9399], ["In", 0.7386, 0.8594, 0.8158]]}, "definitions": "The barrier for holes is the channel's valence edge less the insulator's, and that for electrons is the insulator's conduction edge less the channel's. By our own rule, the glass's valence edge passes over one filled level for every 20 anions, which in oxides usually puts it 0.2 to 0.7 eV under the highest, and with nitrogen can put it further. Its conduction edge passes over up to as many empty levels that are spread over fewer than ten atoms.", "run_times": ["r²SCAN and HSE06 on the channel's crystal (4 atoms): 11 s on 16 vCPUs (Intel Xeon).", "melt, quench and vibrations of the glass with PET-MAD, 6 runs (96 atoms): 2,368 to 2,606 s each on 4 vCPUs (AMD EPYC).", "r²SCAN relaxation of the glass in the DFT code, 6 runs (96 atoms): 243 to 528 s each on 16 vCPUs (AMD EPYC).", "levels of the glass in the DFT code, once with HSE06 and twice with dielectric-dependent PBE0, 6 runs (96 atoms): 219 to 619 s each on 16 vCPUs (AMD EPYC, Intel Xeon).", "melt and quench of the insulator on the channel with PET-MAD, 10 runs (286 atoms): 1,297 to 4,021 s each on 16 vCPUs (AMD EPYC).", "r²SCAN relaxation of the stack in the DFT code, 10 runs (376 atoms): 356 to 1,114 s each on 16 vCPUs (AMD EPYC, Intel Xeon)."]}